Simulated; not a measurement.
{"formula": "MgTi2O5", "space_group": "Cmcm", "property": "the elastic constants, and the bulk, shear and Young's moduli", "method": {"name": "small strains, starting from the crystal as relaxed in PBEsol", "program": "our DFT code", "run_in": "PBEsol", "as_run": ["Our DFT code strained the relaxed crystal, in PBEsol."], "in_general": "The cell is strained slightly along each independent direction, its atoms are relaxed, and the elastic constants are read from the stresses, in the ground state's own method and magnetic order. The moduli are Hill's means for a dense polycrystal at 0 K. They say how a perfect crystal gives at first, and nothing of when it yields or breaks. Our DFT code, VASP or ABINIT gives the forces and stresses, and our own scripts fit the constants to them. Outside our DFT code they also relax the atoms, and they correct VASP's stress for its cutoff.", "caveats": ["Real samples have Mg and Ti partly exchanged. This is the fully ordered structure."]}, "notes": ["Our DFT code strained the relaxed crystal, in PBEsol."], "structure": {"cell": {"a": 3.724, "b": 9.713, "c": 9.994}, "sites": [["Mg", "4c", 0, 0.197, 0.25], ["Ti", "8f", 0, 0.1328, 0.5665], ["O", "4c", 0, 0.7847, 0.25], ["O", "8f", 0, 0.0464, 0.1131], ["O", "8f", 0, 0.3137, 0.0617]], "relaxed_in": "PBEsol", "starting_structure": "a calculated one from the Materials Project"}, "values": {"bulk_modulus_in_GPa": 172, "shear_modulus_in_GPa": 74, "Young's_modulus_in_GPa": 195}, "notes_on_the_results": {"notes": ["Elastic constants in GPa (atoms relaxed under strains of about 1%, x along a and y in the plane of a and b): C₁₁ = 318, C₁₂ = 154, C₁₃ = 108, C₂₂ = 281, C₂₃ = 93.1, C₃₃ = 257, C₄₄ = 78.8, C₅₅ = 82.9, C₆₆ = 51.1.", "A polycrystal, by Hill's mean: bulk modulus 172 GPa, shear modulus 74.2 GPa, Young's modulus 195 GPa, Poisson's ratio 0.31."]}, "run_times": {"this_calculation": ["Our DFT code, PBEsol relaxation in a fixed cell for the elastic constants, 6 runs (16 atoms, 108 k-points): from 16 s to 46 s (both of those: 6 steps) on 16 vCPUs (Intel Xeon), summing to 3.0 min.", "Our DFT code, PBEsol relaxation in a fixed cell for the elastic constants (16 atoms, 108 k-points, 1 step): 17 s on 4 vCPUs (Intel Xeon).", "Together these used 48 vCPU-minutes."]}}